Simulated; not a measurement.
{"formula": "MgRuIrSb", "space_group": "F-43m", "property": "Bader charges", "method": {"name": "r²SCAN, with Bader's analysis of the density", "program": "our DFT code", "known_error": "In our tests on over 100 crystals, our DFT code's and VASP's mean charges of an element differed by 0.01 e in the median, and by about 0.3 e at most, in perchlorates, where our DFT code's match a calculation with all the electrons."}, "notes": ["A Bader charge is not an oxidation state: in a salt it's usually smaller, and in an alloy it also counts how the atoms share the space.", "Our own script averages the atoms' charges, and gives any maximum of the density on a bond between two like atoms of a non-metal or metalloid to those atoms.", "Electrons between the atoms, as in an electride, count as an atom's unless the density has a maximum there.", "The values leave out spin–orbit coupling."], "structure": {"cell": {"a": 6.285}, "sites": [["Mg", "4a", 0, 0, 0], ["Ru", "4c", 0.25, 0.25, 0.25], ["Ir", "4d", 0.75, 0.75, 0.75], ["Sb", "4b", 0.5, 0.5, 0.5]], "relaxed_in": "r²SCAN", "starting_structure": "a calculated one from the Alexandria database"}, "values": {"mean_charges_e": {"Mg": 1.63, "Ru": -0.72, "Ir": -1.43, "Sb": 0.53}, "mean_basin_volumes_Å3": {"Mg": 4.9, "Ru": 18.6, "Ir": 22.1, "Sb": 16.5}}, "ground_state": {"method": "r²SCAN", "program": "our DFT code", "energy_above_hull_meV_per_atom": 86, "magnetic_order": "none"}, "run_times": {"this_property": ["Our DFT code, r²SCAN single point with Bader charges (4 atoms, 15×15×15 k-mesh): 14 s on 4 vCPUs (AMD EPYC)."]}}